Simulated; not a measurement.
{"series": "The ions of RuCp(CO)2X, in the gas", "what_changes": "the ligand X", "about": "These values are gathered from the members' own records, and the series may have further members that aren't given here. A pair of members is compared in the methods that have both. The methods disagree on it if two put it in opposite orders, each by more than any stated margin, and it's otherwise too close to tell if one is within that margin. Signs are counted likewise. A percentage is null where the mean size is within the margin. Agreement between methods doesn't show that they're right.", "quantities": [{"quantity": "the vertical ionisation energy, in eV", "methods_and_checks": ["Single points in PySCF, in a triple-zeta basis with diffuse functions (quadruple zeta for CCSD(T)), on ωB97X-D3(BJ) structures, with a shared spin–orbit shift and, unless the value is vertical, zero-point energy. A member may never have been made. The check that follows covers only the members that are marked as within it. On 24 measured vertical ionisation energies of transition metals' compounds (d⁰ and d¹⁰ halides and oxides, metallocenes and two carbonyls), ωB97M-V is off by a mean of 0.22 eV (2.3%), which passes the limit of 5% that was set beforehand, as do its trends."], "members": [{"member": "RuCpH(CO)2 (X = H)", "ωB97M-V": 8.37, "PBE0-D3(BJ)": 8.35, "r²SCAN-D4": 8.32, "B2GP-PLYP-D3(BJ)": 8.53}, {"member": "RuCpMe(CO)2 (X = Me)", "note": "In B2GP-PLYP-D3(BJ), RuCpMe(CO)2⁺ at the neutral's structure slid away from the electronic state that it started in.", "ωB97M-V": 8.21, "PBE0-D3(BJ)": 8.16, "r²SCAN-D4": 8.11, "B2GP-PLYP-D3(BJ)": 8.44}, {"member": "RuCpEt(CO)2 (X = Et)", "note": "In B2GP-PLYP-D3(BJ), RuCpEt(CO)2⁺ at the neutral's structure slid away from the electronic state that it started in.", "ωB97M-V": 8.13, "PBE0-D3(BJ)": 8.04, "r²SCAN-D4": 7.96, "B2GP-PLYP-D3(BJ)": 8.38}, {"member": "RuCp(SiH3)(CO)2 (X = SiH3, silyl)", "ωB97M-V": 8.38, "PBE0-D3(BJ)": 8.33, "r²SCAN-D4": 8.27, "B2GP-PLYP-D3(BJ)": 8.5}, {"member": "RuCpCl(CO)2 (X = Cl)", "ωB97M-V": 8.27, "PBE0-D3(BJ)": 8.16, "r²SCAN-D4": 8.08, "B2GP-PLYP-D3(BJ)": 8.26}], "agreement": {"margin": 0.05, "all methods": {"on_each_member's_sign": {"agree": 5, "disagree": 0}, "on_each_pair's_order": {"agree": 7, "disagree": 2, "too_close_to_tell": 1}}, "PBE0-D3(BJ) against ωB97M-V": {"on_each_member's_sign": {"agree": 5, "disagree": 0}, "on_each_pair's_order": {"agree": 8, "disagree": 0, "too_close_to_tell": 2}, "mean_difference": -0.064, "mean_absolute_difference_as_percent_of_the_mean_size": 0.8, "mean_absolute_difference_in_changes_between_members_as_percent_of_their_mean_size": 33.3}, "r²SCAN-D4 against ωB97M-V": {"on_each_member's_sign": {"agree": 5, "disagree": 0}, "on_each_pair's_order": {"agree": 8, "disagree": 0, "too_close_to_tell": 2}, "mean_difference": -0.124, "mean_absolute_difference_as_percent_of_the_mean_size": 1.5, "mean_absolute_difference_in_changes_between_members_as_percent_of_their_mean_size": 53.0}, "B2GP-PLYP-D3(BJ) against ωB97M-V": {"on_each_member's_sign": {"agree": 5, "disagree": 0}, "on_each_pair's_order": {"agree": 7, "disagree": 2, "too_close_to_tell": 1}, "mean_absolute_difference_as_percent_of_the_mean_size": 1.9, "mean_absolute_difference_in_changes_between_members_as_percent_of_their_mean_size": 95.5}}}, {"quantity": "the adiabatic ionisation energy, in eV", "methods_and_checks": ["Single points in PySCF, in a triple-zeta basis with diffuse functions (quadruple zeta for CCSD(T)), on ωB97X-D3(BJ) structures, with a shared spin–orbit shift and, unless the value is vertical, zero-point energy. A member may never have been made. Each ion has the lowest form that any start reached. Other isomers weren't searched for, and may lie lower. The check that follows covers only the members that are marked as within it. On 23 measured adiabatic ionisation energies of transition metals' compounds (small oxides, carbonyls, Cp compounds and three monofluorides), ωB97M-V is off by a mean of 0.22 eV (2.9%), which passes the limit of 5% that was set beforehand, as do its trends."], "members": [{"member": "RuCpH(CO)2 (X = H)", "ωB97M-V": 7.73, "PBE0-D3(BJ)": 7.79, "r²SCAN-D4": 7.85, "B2GP-PLYP-D3(BJ)": 7.93}, {"member": "RuCpMe(CO)2 (X = Me)", "ωB97M-V": 7.7, "PBE0-D3(BJ)": 7.76, "r²SCAN-D4": 7.81, "B2GP-PLYP-D3(BJ)": 7.91}, {"member": "RuCpEt(CO)2 (X = Et)", "ωB97M-V": 7.6, "PBE0-D3(BJ)": 7.66, "r²SCAN-D4": 7.68, "B2GP-PLYP-D3(BJ)": 7.8}, {"member": "RuCp(SiH3)(CO)2 (X = SiH3, silyl)", "ωB97M-V": 7.78, "PBE0-D3(BJ)": 7.83, "r²SCAN-D4": 7.88, "B2GP-PLYP-D3(BJ)": 8.0}, {"member": "RuCpCl(CO)2 (X = Cl)", "ωB97M-V": 7.93, "PBE0-D3(BJ)": 7.9, "r²SCAN-D4": 7.89, "B2GP-PLYP-D3(BJ)": 8.01}], "agreement": {"margin": 0.05, "all methods": {"on_each_member's_sign": {"agree": 5, "disagree": 0}, "on_each_pair's_order": {"agree": 6, "disagree": 0, "too_close_to_tell": 4}}, "PBE0-D3(BJ) against ωB97M-V": {"on_each_member's_sign": {"agree": 5, "disagree": 0}, "on_each_pair's_order": {"agree": 8, "disagree": 0, "too_close_to_tell": 2}, "mean_difference": 0.04, "mean_absolute_difference_as_percent_of_the_mean_size": 0.7, "mean_absolute_difference_in_changes_between_members_as_percent_of_their_mean_size": 25.7}, "r²SCAN-D4 against ωB97M-V": {"on_each_member's_sign": {"agree": 5, "disagree": 0}, "on_each_pair's_order": {"agree": 6, "disagree": 0, "too_close_to_tell": 4}, "mean_difference": 0.074, "mean_absolute_difference_as_percent_of_the_mean_size": 1.2, "mean_absolute_difference_in_changes_between_members_as_percent_of_their_mean_size": 47.3}, "B2GP-PLYP-D3(BJ) against ωB97M-V": {"on_each_member's_sign": {"agree": 5, "disagree": 0}, "on_each_pair's_order": {"agree": 7, "disagree": 0, "too_close_to_tell": 3}, "mean_difference": 0.182, "mean_absolute_difference_as_percent_of_the_mean_size": 2.3, "mean_absolute_difference_in_changes_between_members_as_percent_of_their_mean_size": 39.2}}}, {"quantity": "the adiabatic electron affinity, in eV", "methods_and_checks": ["Single points in PySCF, in a triple-zeta basis with diffuse functions (quadruple zeta for CCSD(T)), on ωB97X-D3(BJ) structures, with a shared spin–orbit shift and, unless the value is vertical, zero-point energy. A member may never have been made. Each ion has the lowest form that any start reached. Other isomers weren't searched for, and may lie lower. The check that follows covers only the members that are marked as within it. On 36 measured adiabatic electron affinities of transition metals' compounds (mostly oxides and carbonyls, with only two halides), ωB97M-V is off by a mean of 0.20 eV (9.8%), which passes the limit of 12% that was set beforehand, as do its trends."], "members": [{"member": "RuCpH(CO)2 (X = H)", "note": "In ωB97M-V the anion lies above the neutral and a free electron, so it's at best metastable. "}, {"member": "RuCpMe(CO)2 (X = Me)", "PBE0-D3(BJ)": 0.18, "r²SCAN-D4": 0.36, "B2GP-PLYP-D3(BJ)": 0.1}, {"member": "RuCpEt(CO)2 (X = Et)", "ωB97M-V": 0.09, "PBE0-D3(BJ)": 0.21, "r²SCAN-D4": 0.39, "B2GP-PLYP-D3(BJ)": 0.12}, {"member": "RuCp(SiH3)(CO)2 (X = SiH3, silyl)"}, {"member": "RuCpCl(CO)2 (X = Cl)", "ωB97M-V": 1.08, "PBE0-D3(BJ)": 1.15, "r²SCAN-D4": 1.29, "B2GP-PLYP-D3(BJ)": 1.13}]}, {"quantity": "the peak of the total cross section for ionisation by electrons, in Å²", "methods_and_checks": ["The binary-encounter-Bethe (BEB) model, on PySCF's Hartree–Fock orbitals with its threshold moved to DFT's ionisation energy, or on G₀W₀'s levels from ωB97X-D3(BJ). Both have core potentials beyond Ne. On 1 measured peak cross section of a transition metal's compound, BEB on Hartree–Fock's levels is off by 0.30 Å² (2.0%), but that is too few to judge."], "members": [{"member": "RuCpH(CO)2 (X = H)", "BEB on Hartree–Fock's levels": 20.4, "BEB on G₀W₀'s levels": 24.0}, {"member": "RuCpMe(CO)2 (X = Me)", "BEB on Hartree–Fock's levels": 23.2, "BEB on G₀W₀'s levels": 27.4}, {"member": "RuCpEt(CO)2 (X = Et)", "BEB on Hartree–Fock's levels": 25.8, "BEB on G₀W₀'s levels": 30.5}, {"member": "RuCp(SiH3)(CO)2 (X = SiH3, silyl)", "BEB on Hartree–Fock's levels": 23.8, "BEB on G₀W₀'s levels": 28.0}, {"member": "RuCpCl(CO)2 (X = Cl)", "BEB on Hartree–Fock's levels": 23.0, "BEB on G₀W₀'s levels": 27.1}], "agreement": {"BEB on G₀W₀'s levels against BEB on Hartree–Fock's levels": {"on_each_member's_sign": {"agree": 5, "disagree": 0}, "on_each_pair's_order": {"agree": 10, "disagree": 0}, "mean_difference": 4.16, "mean_absolute_difference_as_percent_of_the_mean_size": 17.9, "mean_absolute_difference_in_changes_between_members_as_percent_of_their_mean_size": 19.8}}}, {"quantity": "the mean static electronic polarisability, in Å³", "methods_and_checks": ["ωB97M-V without its VV10 term, in PySCF, with all electrons in x2c-TZVPPall and diffuse functions. The polarisability is the electronic part alone, from the dipole in small static fields. The check that follows covers only the members that are marked as within it. On 16 measured polarisabilities (of hydrides, halides, three metallocenes and OsO4), ωB97M-V is off by a mean of 0.31 Å³ (3.6%), which passes the limit of 6% that was set beforehand, as do its trends."], "members": [{"member": "RuCpH(CO)2 (X = H)", "ωB97M-V": 17.1}, {"member": "RuCpMe(CO)2 (X = Me)", "ωB97M-V": 19.0}, {"member": "RuCpEt(CO)2 (X = Et)", "ωB97M-V": 20.8}, {"member": "RuCp(SiH3)(CO)2 (X = SiH3, silyl)", "ωB97M-V": 21.1}, {"member": "RuCpCl(CO)2 (X = Cl)", "ωB97M-V": 19.0}]}]}